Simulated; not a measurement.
{"guest": "Sn", "face": "NbSi₂(10-12)", "about": "Sn in place of Si, from the face inwards. That bears on whether it gathers at the face of a growing film of NbSi2, or is buried in it. The face was cut from the crystal with a = 4.81, c = 6.61 Å, with Si outermost.", "method": "Plane-wave PAW DFT in VASP 6.6.1, with its usual datasets at 450 eV. rev-vdW-DF2 made the structures, from the proposals of the learned potential PET-MAD. RPBE, BEEF-vdW and r²SCAN+rVV10 are single points on those, with all lengths scaled to each one's own lattice. The face is an ideal one, in a small cell with no other defect, and energies are electronic unless they say otherwise. The slab is Nb24Si52, 10.2 Å thick with its lowest 24 atoms held, in a cell of 1.02 nm² by 23.9 Å. Its k-mesh is 2×2 shifted for structures and 4×3 shifted for energies, which are extrapolated from a Gaussian smearing of 0.2 eV, and have a dipole correction. The slab's runs have no spin, and each state was tested for a magnet from one start in rev-vdW-DF2. As the clean slab relaxed, an atom moved by 0.39 Å from the ideal cut. Against rev-vdW-DF2's, lengths are +0.5% in RPBE, +0.0% in BEEF-vdW, -0.4% in r²SCAN+rVV10. The guest is counted from solid α-Sn, and the atom that it replaces from solid Si, which needn't be in equilibrium with this compound.", "search": "One Si atom was replaced in each of 4 of its planes. At each site, PET-MAD relaxed 32 starts up to 1.5 Å off the site, and DFT the lowest one or two that stayed within 2.4 Å of it and left the other atoms on theirs. Any structure in which whole planes of the film had slid was set aside, even if lower, since these values are for the unfaulted film. The guest may be lower between the atoms, on top of the face, or where a neighbour has filled the site, none of which is sought here, and nor is any barrier.", "known_errors": ["Our check against measurements, mostly quoted ones, had only lone atoms in pure metals, with no halogen and only two on a lattice site. It added the interstitials' zero-point energies. For the deepest H's energy against the enthalpy of solution in the bulk, in 14 cases (H), rev-vdW-DF2 was off by a mean 0.11 eV (24% of their mean size), and by 21% in the changes between them, which met our mark. The first figure is 42% in RPBE, 52% in BEEF-vdW and 23% in r²SCAN+rVV10. For the face's state against the deepest, beside the enthalpy of segregation, in 15 cases (C, S, Si and H), rev-vdW-DF2 was off by a mean 0.29 eV (23% of their mean size), and by 56% in the changes between them, which missed our mark. The first figure is 25% in RPBE, 25% in BEEF-vdW and 30% in r²SCAN+rVV10. Those on a lattice site were off by 0.70 eV (50%) and 0.75 eV (79%), against measurements that we had marked beforehand as weak.", "In random samples, the differences between a case's states and tops moved by a mean 0.01 eV (1% of their mean size) and at most 0.10 eV, in 174 cases, with two more k-points each way in rev-vdW-DF2. Lone atoms' formation energies then moved by a mean 0.01 eV (1% of their mean size) and at most 0.14 eV, in 171 cases. The Bader charges' grid wasn't tested.", "Our DFT code, a second code with its own datasets, differed on the energies between states and tops by a mean 0.02 eV (1% of their mean size) and at most 0.14 eV, in 122 cases, and in r²SCAN+rVV10 by a mean 0.02 eV (1% of their mean size) and at most 0.15 eV, in 122 cases. It didn't repeat the formation energies.", "On lattice sites, a larger slab moved those differences in rev-vdW-DF2 by a mean 0.11 eV (13% of their mean size) and at most 0.53 eV, in 18 cases, and the formation energies by a mean 0.09 eV (5% of their mean size) and at most 0.59 eV, in 20 cases.", "Between the atoms, a larger slab moved those differences in rev-vdW-DF2 by a mean 0.08 eV (4% of their mean size) and at most 0.37 eV, in 9 cases, and the formation energies by a mean 0.05 eV (4% of their mean size) and at most 0.20 eV, in 9 cases.", "With three times the starts, on the same potential, 1 of 119 states and 1 of 15 tops were new or over 0.05 eV lower."], "sites": [{"site_under_the_outermost_atoms_Å": 0.0, "the_guest_lies": "in the site", "formation_energy_eV": {"rev-vdW-DF2": -0.14, "RPBE": -0.02, "BEEF-vdW": -0.08, "r²SCAN+rVV10": -0.07, "range": "0.12 eV, of values near zero", "signs": "too near zero to tell"}, "energy_over_that_at_4.1_Å_eV": {"rev-vdW-DF2": -1.59, "RPBE": -1.64, "BEEF-vdW": -1.73, "r²SCAN+rVV10": -1.58, "range": "0.15 eV, 9% of their mean size", "signs": "agree"}, "in_rev-vdW-DF2": {"move_off_the_site_Å": 0.48, "height_over_the_clean_face's_outermost_atoms_Å": 0.48, "nearest_neighbours_Å": {"Si": [2.81, 2.83, 3.31], "Nb": [2.87, 2.92, 2.95]}, "bader_charge_e": -0.09, "largest_move_of_a_film_atom_Å": 0.05, "it_and_its_neighbours_Å": "Sn 0.00 0.00 0.48; Si -1.15 -0.97 -1.89; Si 0.04 2.12 -1.39; Nb -2.39 0.99 -0.75; Nb 1.28 -2.03 -1.19; Nb 2.50 0.99 -0.75; Si -1.09 -3.00 -0.39"}}, {"site_under_the_outermost_atoms_Å": 0.4, "the_guest_lies": "in the site", "formation_energy_eV": {"rev-vdW-DF2": -0.24, "RPBE": -0.13, "BEEF-vdW": -0.21, "r²SCAN+rVV10": -0.19, "range": "0.11 eV, 57% of their mean size", "signs": "agree"}, "energy_over_that_at_4.1_Å_eV": {"rev-vdW-DF2": -1.7, "RPBE": -1.75, "BEEF-vdW": -1.86, "r²SCAN+rVV10": -1.69, "range": "0.17 eV, 10% of their mean size", "signs": "agree"}, "in_rev-vdW-DF2": {"move_off_the_site_Å": 0.52, "height_over_the_clean_face's_outermost_atoms_Å": 0.13, "nearest_neighbours_Å": {"Si": [2.81, 2.87, 3.24, 3.28], "Nb": [2.91, 2.98, 3.04]}, "bader_charge_e": -0.05, "largest_move_of_a_film_atom_Å": 0.06, "it_and_its_neighbours_Å": "Sn 0.00 0.00 0.13; Si 1.06 -0.89 -2.31; Si -0.09 2.02 -1.90; Nb 2.36 1.06 -1.20; Nb -1.35 -2.04 -1.57; Nb -2.53 1.05 -1.19; Si 1.09 -2.95 -0.66; Si 1.09 3.09 0.00"}}, {"site_under_the_outermost_atoms_Å": 1.9, "the_guest_lies": "in the site", "formation_energy_eV": {"rev-vdW-DF2": 1.55, "RPBE": 1.72, "BEEF-vdW": 1.74, "r²SCAN+rVV10": 1.62, "range": "0.19 eV, 11% of their mean size", "signs": "agree"}, "energy_over_that_at_4.1_Å_eV": {"rev-vdW-DF2": 0.1, "RPBE": 0.1, "BEEF-vdW": 0.09, "r²SCAN+rVV10": 0.12, "range": "0.03 eV, 29% of their mean size", "signs": "agree"}, "in_rev-vdW-DF2": {"move_off_the_site_Å": 0.1, "height_over_the_clean_face's_outermost_atoms_Å": -1.8, "nearest_neighbours_Å": {"Si": [2.66, 2.71, 2.82, 2.92, 2.94, 3.2], "Nb": [2.68, 2.77, 2.78, 2.78, 3.0]}, "bader_charge_e": -0.17, "largest_move_of_a_film_atom_Å": 0.41, "it_and_its_neighbours_Å": "Sn 0.00 0.00 -1.80; Si 1.24 1.24 0.20; Nb -1.26 2.07 -0.65; Si -1.21 -1.92 -3.27; Nb 2.47 -1.03 -1.11; Nb -2.48 -1.05 -1.15; Nb 1.23 -0.77 -4.18; Si 0.26 -2.32 -0.23; Si 2.41 1.23 -2.90; Si -2.45 1.24 -2.84; Nb -0.01 2.30 -3.73; Si 1.18 -2.92 -2.40"}}, {"site_under_the_outermost_atoms_Å": 4.1, "the_guest_lies": "in the site", "formation_energy_eV": {"rev-vdW-DF2": 1.45, "RPBE": 1.62, "BEEF-vdW": 1.65, "r²SCAN+rVV10": 1.5, "range": "0.20 eV, 13% of their mean size", "signs": "agree"}, "in_rev-vdW-DF2": {"move_off_the_site_Å": 0.08, "height_over_the_clean_face's_outermost_atoms_Å": -4.06, "nearest_neighbours_Å": {"Si": [2.69, 2.71, 2.78, 2.86, 2.87, 3.23, 3.27], "Nb": [2.72, 2.74, 2.81, 2.84, 2.88]}, "bader_charge_e": -0.11, "largest_move_of_a_film_atom_Å": 0.2, "it_and_its_neighbours_Å": "Sn 0.00 0.00 -4.06; Si 0.05 2.55 -3.23; Si 1.24 -1.95 -5.49; Nb -0.04 0.24 -1.35; Nb -1.25 -0.88 -6.34; Si 2.40 1.07 -4.98; Nb 2.43 -1.14 -3.25; Nb -0.01 2.19 -5.87; Si -0.11 -2.26 -2.31; Si -2.52 1.03 -4.98; Nb -2.50 -1.15 -3.22; Si 2.37 1.33 -2.31; Si -2.42 1.32 -2.31"}}], "run_times": ["rev-vdW-DF2 single points on a crystal at several volumes in VASP, 3 runs (2 to 9 atoms): 395 to 774 s each on 16 vCPUs (AMD EPYC).", "RPBE single points on a crystal at several volumes in VASP, 3 runs (2 to 9 atoms): 23 to 153 s each on 16 vCPUs (AMD EPYC, Intel Xeon).", "BEEF-vdW single points on a crystal at several volumes in VASP, 3 runs (2 to 9 atoms): 395 to 795 s each on 16 vCPUs (AMD EPYC, Intel Xeon).", "r²SCAN+rVV10 single points on a crystal at several volumes in VASP, 3 runs (2 to 9 atoms): 303 to 637 s each on 16 vCPUs (AMD EPYC).", "a search with the learned potential PET-MAD, 5 runs (76 atoms): 60 to 106 s each on 16 vCPUs (AMD EPYC).", "rev-vdW-DF2 relaxation of a slab in VASP, with the learned potential PET-MAD choosing the steps, 8 runs (76 atoms): 650 to 1,474 s each on 16 vCPUs (AMD EPYC, Intel Xeon).", "rev-vdW-DF2 single point on a slab in VASP, with Bader's charges by critic2, 5 runs (76 atoms): 550 to 1,019 s each on 16 vCPUs (AMD EPYC, Intel Xeon).", "RPBE, BEEF-vdW and r²SCAN+rVV10 single points on a slab in VASP, 5 runs (76 atoms): 2,631 to 5,394 s each on 16 vCPUs (AMD EPYC).", "rev-vdW-DF2 test for spin in VASP, 5 runs (76 atoms): 903 to 1,581 s each on 16 vCPUs (AMD EPYC, Intel Xeon)."]}